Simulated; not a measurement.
{"formula": "Cr5Se8", "space_group": "C2/m", "property": "surface energy and work function", "of": {"face": "(1 0 0)", "termination": "half a plane of Cr, with Se at 1.38 Å beneath it as cut"}, "method": {"name": "r²SCAN on a slab", "program": "dft", "known_error": "In our r²SCAN tests on four faces of Fe and Ni, work functions were 0.25 to 1.0 eV too low, and Fe's mean surface energy matched measurement; other magnets' are untested."}, "notes": ["The slab was started in the crystal's magnetic order, and no other was tried at the face.", "The surface stress is rough: in our test on one face of a metal, it went from 0.8 to 1.9 N/m with the mesh and the thickness.", "The moments are sizes, for each element's outermost atoms, however deep those lie. Each is within a sphere whose radius is about 0.4 of its atom's shortest bond, so a change in that bond at the face changes the value by that alone.", "The cut leaves half of one plane on each side, and a face that ends in a whole plane can have very different values.", "The cut breaks 9.2 Cr–Se (2.51 to 2.55 Å) bonds per nm², for the two new faces together.", "The slab is bare and stoichiometric. A learned potential (PET-OMat) chose its cut and starting positions, from which r²SCAN relaxed it. A reconstruction may have been missed, and no other thickness was tried.", "The remaining notes are on the crystal's structure and ground state.", "Without a U, r²SCAN can turn an insulating sulfide or selenide with moments into a metal, as r²SCAN did GaV₄S₈ in our tests, though most such metals had no gap in HSE06 either.", "r²SCAN can give a metal moments that are too large, or that the real one lacks, and can choose the wrong order.", "r²SCAN's large moments on Cr made several metals' volumes over 5% too large in our tests."], "caution": "The crystal's structure or ground state is in some doubt; see the notes after the results.", "values": {"surface_energy_J_per_m2": 0.58, "work_function_eV": 4.71, "tensile_surface_stress_averaged_over_directions_N_per_m": 0.0, "outer_atoms_move_out_from_slab_middle_A": {"Cr": -0.49}, "moment_within_spheres_of_topmost_atoms_μB": {"Cr": 2.99}, "their_moment_within_spheres_in_the_crystal_μB": {"Cr": 2.9}}, "structure": {"cell": {"a": 18.849, "b": 3.613, "c": 9.033, "beta": 104.08}, "sites": [["Cr", "2a", 0, 0, 0], ["Cr", "4i", 0.2956, 0, 0.6591], ["Cr", "4i", 0.3436, 0, 0.0245], ["Se", "4i", 0.0862, 0, 0.8221], ["Se", "4i", 0.1698, 0, 0.4964], ["Se", "4i", 0.2379, 0, 0.1569], ["Se", "4i", 0.4248, 0, 0.8437]], "relaxed_in": "r²SCAN", "starting_structure": "a calculated one from the Open Quantum Materials Database", "slab": {"atoms": 52, "thickness_A": 18.3, "surface_cell": {"a": 7.23, "b": 9.03, "gamma": 90.0}}}, "ground_state": {"method": "r²SCAN", "program": "dft", "energy_above_hull_meV_per_atom": 14, "magnetic_order": "ferromagnetic"}, "notes_on_the_results": {"notes": ["Another cut of this face gives 0.56 J/m², as the mean of its two sides.", "The remaining notes are on the crystal's structure and ground state.", "Another structure of this formula, one from the Materials Project in space group C2/m too but with its atoms arranged differently, lies 9 meV per atom below the crystal."]}, "run_times": {"this_property": ["The learned potential PET-OMat, first guess at the structure, which DFT may not use (13 atoms): 9 s on 4 vCPUs (AMD EPYC).", "The learned potential PET-OMat, screening and relaxations of candidate slabs, 3 runs (at most 96 atoms): from 39 s (1 face) to 4.8 min (15 faces) on 16 vCPUs, summing to 6.2 min.", "r²SCAN relaxation in a fixed cell, 4 runs (spin-polarised, cell with vacuum, 5 steps): from 1.7 min (26 atoms, 40 k-points) to 2.6 min (52 atoms, 20 k-points) on 16 vCPUs, summing to 8.4 min.", "r²SCAN single point, 8 runs (spin-polarised): from 71 s (13 atoms, 720 k-points) to 3.5 min (26 atoms, 384 k-points) on 16 vCPUs, summing to 18 min.", "Together these used 8.6 vCPU-hours.", "These runs were for 4 cuts of its faces together."]}}